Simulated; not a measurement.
{"series": "A film of tetragonal (P4mm) KNbO₃ (001), 17 cation planes thick, at the polar bulk's lattice, between Ni-ended NiAl(001) electrodes", "what_changes": "the film's endings", "about": "These values are gathered from the members' own records, and the series may have further members that aren't given here. A pair of members is compared in the methods that have both. The methods disagree on it if two put it in opposite orders, each by more than any stated margin, and it's otherwise too close to tell if one is within that margin. Signs are counted likewise. A percentage is null where the mean size is within the margin. Agreement between methods doesn't show that they're right.", "quantities": [{"quantity": "the electron barrier at the top electrode, with the polarisation pointing towards it, with HSE06's band edges, in eV", "methods_and_checks": ["Each is a shorted, periodic stack at 0 K, relaxed in r²SCAN+rVV10 in VASP from one domain, with interfaces that the learned potential PET-MAD proposed. The other methods are single points on that structure. The electrodes are strained onto the film, by amounts and in cells that can differ between members. An alloy is one ordered arrangement. A stack with an electrode of pure Fe, Co or Ni has collinear spin, and any other has no spin, even if it's magnetic. A barrier is the distance from the Fermi level to the film's band edge, extrapolated to its outermost cations along the straight line of the electrostatic potential at its middle's atoms, whose slope is the field. In a polar (001) fluorite that line is fitted with a tail from each face, which falls to 31% a plane, so its field is the one that the middle would have without the faces' distortions. The values with HSE06's edges are r²SCAN+rVV10's, moved by HSE06's shift of the edge in the film's bulk, so for one bulk their changes are r²SCAN+rVV10's own. These ideal interfaces miss our marks against measured ones, which are rough, oxidised and full of defects. Our 52 barriers with HSE06's edges are a mean of 0.6 eV (28%) off, counting three that we couldn't calculate as wholly wrong, and their changes between electrodes 0.47 eV (94%), with 71% of signs right. In GaN the Fermi level always came out too near the valence band, by up to 1.2 eV. In our own tests, HSE06 in the whole stack differed from its edges alone by a mean of 0.15 eV, and by up to 0.7 (25%). An electrode twice as thick moved two stacks' barriers by up to 0.07 eV (3%), and Quantum ESPRESSO matched VASP's PBEsol barriers to a mean of 0.01 eV (under 1%). Faces of nearly the same energy can have very different barriers, and the search can miss a lower one. Between HfO₂, Hf₀.₅Zr₀.₅O₂ and ZrO₂ on one electrode, beyond the usual shift between those films, 30% of the barriers differed by over 0.25 eV (14% of their mean), and the worst by 2.5 eV, which can reverse the change on switching. So such a difference may come from the face that was found, and not from the film or electrode."]}, {"quantity": "the electron barrier at the top electrode, with the polarisation pointing towards it, in eV", "methods_and_checks": ["Each is a shorted, periodic stack at 0 K, relaxed in r²SCAN+rVV10 in VASP from one domain, with interfaces that the learned potential PET-MAD proposed. The other methods are single points on that structure. The electrodes are strained onto the film, by amounts and in cells that can differ between members. An alloy is one ordered arrangement. A stack with an electrode of pure Fe, Co or Ni has collinear spin, and any other has no spin, even if it's magnetic. A barrier is the distance from the Fermi level to the film's band edge, extrapolated to its outermost cations along the straight line of the electrostatic potential at its middle's atoms, whose slope is the field. In a polar (001) fluorite that line is fitted with a tail from each face, which falls to 31% a plane, so its field is the one that the middle would have without the faces' distortions. These ideal interfaces miss our marks against measured ones, which are rough, oxidised and full of defects. Our 52 barriers with HSE06's edges are a mean of 0.6 eV (28%) off, counting three that we couldn't calculate as wholly wrong, and their changes between electrodes 0.47 eV (94%), with 71% of signs right. In GaN the Fermi level always came out too near the valence band, by up to 1.2 eV. In our own tests, HSE06 in the whole stack differed from its edges alone by a mean of 0.15 eV, and by up to 0.7 (25%). An electrode twice as thick moved two stacks' barriers by up to 0.07 eV (3%), and Quantum ESPRESSO matched VASP's PBEsol barriers to a mean of 0.01 eV (under 1%). Faces of nearly the same energy can have very different barriers, and the search can miss a lower one. Between HfO₂, Hf₀.₅Zr₀.₅O₂ and ZrO₂ on one electrode, beyond the usual shift between those films, 30% of the barriers differed by over 0.25 eV (14% of their mean), and the worst by 2.5 eV, which can reverse the change on switching. So such a difference may come from the face that was found, and not from the film or electrode."]}, {"quantity": "the electron barrier at the top electrode, with the polarisation pointing away from it, with HSE06's band edges, in eV", "methods_and_checks": ["Each is a shorted, periodic stack at 0 K, relaxed in r²SCAN+rVV10 in VASP from one domain, with interfaces that the learned potential PET-MAD proposed. The other methods are single points on that structure. The electrodes are strained onto the film, by amounts and in cells that can differ between members. An alloy is one ordered arrangement. A stack with an electrode of pure Fe, Co or Ni has collinear spin, and any other has no spin, even if it's magnetic. A barrier is the distance from the Fermi level to the film's band edge, extrapolated to its outermost cations along the straight line of the electrostatic potential at its middle's atoms, whose slope is the field. In a polar (001) fluorite that line is fitted with a tail from each face, which falls to 31% a plane, so its field is the one that the middle would have without the faces' distortions. The values with HSE06's edges are r²SCAN+rVV10's, moved by HSE06's shift of the edge in the film's bulk, so for one bulk their changes are r²SCAN+rVV10's own. These ideal interfaces miss our marks against measured ones, which are rough, oxidised and full of defects. Our 52 barriers with HSE06's edges are a mean of 0.6 eV (28%) off, counting three that we couldn't calculate as wholly wrong, and their changes between electrodes 0.47 eV (94%), with 71% of signs right. In GaN the Fermi level always came out too near the valence band, by up to 1.2 eV. In our own tests, HSE06 in the whole stack differed from its edges alone by a mean of 0.15 eV, and by up to 0.7 (25%). An electrode twice as thick moved two stacks' barriers by up to 0.07 eV (3%), and Quantum ESPRESSO matched VASP's PBEsol barriers to a mean of 0.01 eV (under 1%). Faces of nearly the same energy can have very different barriers, and the search can miss a lower one. Between HfO₂, Hf₀.₅Zr₀.₅O₂ and ZrO₂ on one electrode, beyond the usual shift between those films, 30% of the barriers differed by over 0.25 eV (14% of their mean), and the worst by 2.5 eV, which can reverse the change on switching. So such a difference may come from the face that was found, and not from the film or electrode."], "members": [{"member": "ending in KO", "note": "It has doubts on the k-mesh and carriers that may spill into the film in r²SCAN+rVV10.", "HSE06's edges on r²SCAN+rVV10's line-up": 1.2}, {"member": "ending in NbO₂", "note": "It has doubts on the k-mesh. ", "HSE06's edges on r²SCAN+rVV10's line-up": 0.17}]}, {"quantity": "the electron barrier at the top electrode, with the polarisation pointing away from it, in eV", "methods_and_checks": ["Each is a shorted, periodic stack at 0 K, relaxed in r²SCAN+rVV10 in VASP from one domain, with interfaces that the learned potential PET-MAD proposed. The other methods are single points on that structure. The electrodes are strained onto the film, by amounts and in cells that can differ between members. An alloy is one ordered arrangement. A stack with an electrode of pure Fe, Co or Ni has collinear spin, and any other has no spin, even if it's magnetic. A barrier is the distance from the Fermi level to the film's band edge, extrapolated to its outermost cations along the straight line of the electrostatic potential at its middle's atoms, whose slope is the field. In a polar (001) fluorite that line is fitted with a tail from each face, which falls to 31% a plane, so its field is the one that the middle would have without the faces' distortions. These ideal interfaces miss our marks against measured ones, which are rough, oxidised and full of defects. Our 52 barriers with HSE06's edges are a mean of 0.6 eV (28%) off, counting three that we couldn't calculate as wholly wrong, and their changes between electrodes 0.47 eV (94%), with 71% of signs right. In GaN the Fermi level always came out too near the valence band, by up to 1.2 eV. In our own tests, HSE06 in the whole stack differed from its edges alone by a mean of 0.15 eV, and by up to 0.7 (25%). An electrode twice as thick moved two stacks' barriers by up to 0.07 eV (3%), and Quantum ESPRESSO matched VASP's PBEsol barriers to a mean of 0.01 eV (under 1%). Faces of nearly the same energy can have very different barriers, and the search can miss a lower one. Between HfO₂, Hf₀.₅Zr₀.₅O₂ and ZrO₂ on one electrode, beyond the usual shift between those films, 30% of the barriers differed by over 0.25 eV (14% of their mean), and the worst by 2.5 eV, which can reverse the change on switching. So such a difference may come from the face that was found, and not from the film or electrode."], "members": [{"member": "ending in KO", "note": "It has doubts on the k-mesh and carriers that may spill into the film in r²SCAN+rVV10.", "r²SCAN+rVV10": 0.97, "PBEsol": 0.7, "LDA": 0.68, "RPBE": 0.77}, {"member": "ending in NbO₂", "note": "It has doubts on the k-mesh. ", "r²SCAN+rVV10": -0.05, "PBEsol": -0.11, "LDA": -0.12, "RPBE": -0.1}], "agreement": {"margin": 0.05, "all methods": {"on_each_member's_sign": {"agree": 1, "disagree": 0, "too_close_to_tell": 1}, "on_each_pair's_order": {"agree": 1, "disagree": 0}}, "PBEsol against r²SCAN+rVV10": {"on_each_member's_sign": {"agree": 1, "disagree": 0, "too_close_to_tell": 1}, "on_each_pair's_order": {"agree": 1, "disagree": 0}, "mean_difference": -0.165, "mean_absolute_difference_as_percent_of_the_mean_size": 32.4, "mean_absolute_difference_in_changes_between_members_as_percent_of_their_mean_size": 20.6}, "LDA against r²SCAN+rVV10": {"on_each_member's_sign": {"agree": 1, "disagree": 0, "too_close_to_tell": 1}, "on_each_pair's_order": {"agree": 1, "disagree": 0}, "mean_difference": -0.18, "mean_absolute_difference_as_percent_of_the_mean_size": 35.3, "mean_absolute_difference_in_changes_between_members_as_percent_of_their_mean_size": 21.6}, "RPBE against r²SCAN+rVV10": {"on_each_member's_sign": {"agree": 1, "disagree": 0, "too_close_to_tell": 1}, "on_each_pair's_order": {"agree": 1, "disagree": 0}, "mean_difference": -0.125, "mean_absolute_difference_as_percent_of_the_mean_size": 24.5, "mean_absolute_difference_in_changes_between_members_as_percent_of_their_mean_size": 14.7}}}, {"quantity": "the upward polarisation in the film's middle, as a share of the bulk's at the same strain, after relaxing from the upward state", "methods_and_checks": ["Each is a shorted, periodic stack at 0 K, relaxed in r²SCAN+rVV10 in VASP from one domain, with interfaces that the learned potential PET-MAD proposed. The other methods are single points on that structure. The electrodes are strained onto the film, by amounts and in cells that can differ between members. An alloy is one ordered arrangement. A stack with an electrode of pure Fe, Co or Ni has collinear spin, and any other has no spin, even if it's magnetic. The barriers' changes on switching also miss our mark. Eight are a mean of 0.7 eV (130%) from measured ones, which is worse than guessing no change. SrRuO₃'s screening length on BaTiO₃ is 2.1 and 3.4 times two measured ones. An electrode twice as thick moved two stacks' changes by 0.05 eV (14 and 10%). Faces of nearly the same energy can have very different barriers, and the search can miss a lower one. Between HfO₂, Hf₀.₅Zr₀.₅O₂ and ZrO₂ on one electrode, beyond the usual shift between those films, 30% of the barriers differed by over 0.25 eV (14% of their mean), and the worst by 2.5 eV, which can reverse the change on switching. So such a difference may come from the face that was found, and not from the film or electrode."], "members": [{"member": "ending in KO", "note": "It has doubts on the k-mesh and carriers that may spill into the film in r²SCAN+rVV10.", "r²SCAN+rVV10": 0.68}, {"member": "ending in NbO₂", "note": "It has doubts on the k-mesh. ", "r²SCAN+rVV10": 0.81}]}, {"quantity": "the top electrode's electron barrier with the polarisation pointing away from it, less that with it pointing towards it, in eV", "methods_and_checks": ["Each is a shorted, periodic stack at 0 K, relaxed in r²SCAN+rVV10 in VASP from one domain, with interfaces that the learned potential PET-MAD proposed. The other methods are single points on that structure. The electrodes are strained onto the film, by amounts and in cells that can differ between members. An alloy is one ordered arrangement. A stack with an electrode of pure Fe, Co or Ni has collinear spin, and any other has no spin, even if it's magnetic. A barrier is the distance from the Fermi level to the film's band edge, extrapolated to its outermost cations along the straight line of the electrostatic potential at its middle's atoms, whose slope is the field. In a polar (001) fluorite that line is fitted with a tail from each face, which falls to 31% a plane, so its field is the one that the middle would have without the faces' distortions. A cubic electrode on a perovskite starts from one registry in both polarities, and otherwise each polarity has its own lowest interfaces. A change in their bonding can outweigh the imperfect screening, and reverse the sign. The barriers' changes on switching also miss our mark. Eight are a mean of 0.7 eV (130%) from measured ones, which is worse than guessing no change. SrRuO₃'s screening length on BaTiO₃ is 2.1 and 3.4 times two measured ones. An electrode twice as thick moved two stacks' changes by 0.05 eV (14 and 10%). Faces of nearly the same energy can have very different barriers, and the search can miss a lower one. Between HfO₂, Hf₀.₅Zr₀.₅O₂ and ZrO₂ on one electrode, beyond the usual shift between those films, 30% of the barriers differed by over 0.25 eV (14% of their mean), and the worst by 2.5 eV, which can reverse the change on switching. So such a difference may come from the face that was found, and not from the film or electrode."], "members": [{"member": "ending in KO", "note": "It has doubts on the k-mesh and carriers that may spill into the film in r²SCAN+rVV10.", "r²SCAN+rVV10": 0.89, "PBEsol": 0.73, "LDA": 0.74, "RPBE": 0.77}, {"member": "ending in NbO₂", "note": "It has doubts on the k-mesh. "}]}, {"quantity": "the top electrode's effective screening length, in Å", "methods_and_checks": ["Each is a shorted, periodic stack at 0 K, relaxed in r²SCAN+rVV10 in VASP from one domain, with interfaces that the learned potential PET-MAD proposed. The other methods are single points on that structure. The electrodes are strained onto the film, by amounts and in cells that can differ between members. An alloy is one ordered arrangement. A stack with an electrode of pure Fe, Co or Ni has collinear spin, and any other has no spin, even if it's magnetic. A barrier is the distance from the Fermi level to the film's band edge, extrapolated to its outermost cations along the straight line of the electrostatic potential at its middle's atoms, whose slope is the field. In a polar (001) fluorite that line is fitted with a tail from each face, which falls to 31% a plane, so its field is the one that the middle would have without the faces' distortions. The effective screening length is ε₀ times the barrier's change on switching, over the displacement field's. A cubic electrode on a perovskite starts from one registry in both polarities, and otherwise each polarity has its own lowest interfaces. A change in their bonding can outweigh the imperfect screening, and reverse the sign. The barriers' changes on switching also miss our mark. Eight are a mean of 0.7 eV (130%) from measured ones, which is worse than guessing no change. SrRuO₃'s screening length on BaTiO₃ is 2.1 and 3.4 times two measured ones. An electrode twice as thick moved two stacks' changes by 0.05 eV (14 and 10%). Faces of nearly the same energy can have very different barriers, and the search can miss a lower one. Between HfO₂, Hf₀.₅Zr₀.₅O₂ and ZrO₂ on one electrode, beyond the usual shift between those films, 30% of the barriers differed by over 0.25 eV (14% of their mean), and the worst by 2.5 eV, which can reverse the change on switching. So such a difference may come from the face that was found, and not from the film or electrode."], "members": [{"member": "ending in KO", "note": "It has doubts on the k-mesh and carriers that may spill into the film in r²SCAN+rVV10.", "r²SCAN+rVV10": 0.161}, {"member": "ending in NbO₂", "note": "It has doubts on the k-mesh. "}]}, {"quantity": "the field along the polarisation, in MV/cm", "methods_and_checks": ["Each is a shorted, periodic stack at 0 K, relaxed in r²SCAN+rVV10 in VASP from one domain, with interfaces that the learned potential PET-MAD proposed. The other methods are single points on that structure. The electrodes are strained onto the film, by amounts and in cells that can differ between members. An alloy is one ordered arrangement. A stack with an electrode of pure Fe, Co or Ni has collinear spin, and any other has no spin, even if it's magnetic. A barrier is the distance from the Fermi level to the film's band edge, extrapolated to its outermost cations along the straight line of the electrostatic potential at its middle's atoms, whose slope is the field. In a polar (001) fluorite that line is fitted with a tail from each face, which falls to 31% a plane, so its field is the one that the middle would have without the faces' distortions. A cubic electrode on a perovskite starts from one registry in both polarities, and otherwise each polarity has its own lowest interfaces. A change in their bonding can outweigh the imperfect screening, and reverse the sign. The barriers' changes on switching also miss our mark. Eight are a mean of 0.7 eV (130%) from measured ones, which is worse than guessing no change. SrRuO₃'s screening length on BaTiO₃ is 2.1 and 3.4 times two measured ones. An electrode twice as thick moved two stacks' changes by 0.05 eV (14 and 10%). Faces of nearly the same energy can have very different barriers, and the search can miss a lower one. Between HfO₂, Hf₀.₅Zr₀.₅O₂ and ZrO₂ on one electrode, beyond the usual shift between those films, 30% of the barriers differed by over 0.25 eV (14% of their mean), and the worst by 2.5 eV, which can reverse the change on switching. So such a difference may come from the face that was found, and not from the film or electrode."], "members": [{"member": "ending in KO", "note": "It has doubts on the k-mesh and carriers that may spill into the film in r²SCAN+rVV10.", "r²SCAN+rVV10": -2.81, "PBEsol": -2.32, "LDA": -2.33, "RPBE": -2.44}, {"member": "ending in NbO₂", "note": "It has doubts on the k-mesh. "}]}]}